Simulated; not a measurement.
{"formula": "TaN", "space_group": "P-6m2", "property": "lattice thermal conductivity", "of": {"temperature_K": 300}, "method": {"name": "the phonons' Boltzmann equation with three-phonon, four-phonon and isotope scattering but none by electrons, and wave-like tunnelling between branches, on forces from r²SCAN", "program": "The DFT code, phono3py 4.13 and FourPhonon 1.3, with our own scripts for the force constants", "known_error": "In our test on six metals, against the lattice's part in published calculations that have the electrons' scattering, three came within 15% and three were about 2 to 4 times too high, and four carbides and nitrides that we checked for their high values were 4 to 9 times too high."}, "notes": ["The conductivity is a mean over directions, for the perfect lattice as it is at 0 K, whether or not that survives to this temperature.", "The force constants were fitted to the forces in 86 randomly displaced supercells, without the long-range forces of Born charges, which need a gap.", "In r²SCAN the crystal has no gap, or one of under 0.1 eV. Heat that electrons carry, which is most of a good metal's, is left out, and so is their scattering of phonons. In our test, InAs, InSb and black phosphorus, whose calculated gaps are under 0.1 eV, came within 13% of their measured conductivities. Cu, TiC and θ-TaN came within 15% of the lattice's part in published calculations that have that scattering, but W was 4 times as high. Al was about 2 to 3.5 times as high as published even without it. TiN, HfN, TaC and NbC, which were checked for their high values, were 4 to 9 times as high as published lattice parts.", "The strongest bonds set the cubic forces' share, which says little of a loosely held atom.", "The carriers' medians are weighted by the heat that each mode carries, and that of the free path needn't be the product of the other two. These medians follow whichever modes still carry the heat, so more scattering can raise them.", "Branches are counted from the lowest at each wavevector.", "The phonons' mesh has 10,143 wavevectors, and a listed mode's share of the heat is that of all its equivalent wavevectors together. The modes nearest Γ also stand for the longer waves that the mesh misses, so their shares, and those of the lowest frequencies, depend on the mesh. The four-phonon rates are sampled at random, so the lifetime and share of a mode that is scattered mostly that way can be far off.", "The grains' walls are taken to scatter every phonon.", "The heat capacity and the diffusivity too are the vibrations' alone.", "The supercells' electrons are smeared by 0.2 eV, which weakens any anomaly that comes from the Fermi surface.", "Wavevectors q are in the reciprocal axes of the conventional cell.", "The values leave out spin–orbit coupling.", "The remaining notes are on the crystal's structure and ground state.", "A real form can lie above another if it is made at high pressure or temperature. DFT can also misrank two forms, as r²SCAN puts rutile above anatase, and hcp Co above bcc."], "values": {"conductivity_W_per_m_K": 990, "conductivity_by_axis_W_per_m_K": {"a": 1100, "b": 1100, "c": 840}, "isotopically_pure_conductivity_W_per_m_K": 990, "conductivity_in_100_nm_grains_W_per_m_K": 93, "lattice_thermal_diffusivity_mm2_per_s": 340, "isochoric_heat_capacity_MJ_per_m3_K": 2.87, "heat_carriers": {"median_free_path_nm": 1100, "median_speed_km_per_s": 2.7, "median_lifetime_ps": 210, "percent_of_heat_capacity_that_carries_half_the_heat": 12}, "frequency_below_which_heat_is_carried_cm-1": {"50%": 174, "90%": 222}, "percent_of_heat_by_frequency_cm-1": {"0 to 125": 14, "125 to 150": 16, "150 to 175": 22, "175 to 200": 24, "200 to 225": 17, "225 to 250": 6, "over 250": 2}, "percent_of_heat_by_branch": {"1": 28, "2": 46, "3": 25, "4": 0, "5": 0, "6": 0}, "modes_that_carry_the_most_heat": [{"branch": 3, "at": "q = (1/7, 1/21, 1/23)", "equivalent_wavevectors": 24, "frequency_cm-1": 147, "speed_km_per_s": 5.5, "lifetime_ps": 220, "percent_of_heat": 0.6}, {"branch": 3, "at": "q = (1/7, 1/21, 2/23)", "equivalent_wavevectors": 24, "frequency_cm-1": 153, "speed_km_per_s": 5.2, "lifetime_ps": 180, "percent_of_heat": 0.4}, {"branch": 3, "at": "q = (1/7, 2/21, 1/23)", "equivalent_wavevectors": 24, "frequency_cm-1": 170, "speed_km_per_s": 5.0, "lifetime_ps": 180, "percent_of_heat": 0.4}, {"branch": 3, "at": "q = (4/21, 1/21, 1/23)", "equivalent_wavevectors": 24, "frequency_cm-1": 179, "speed_km_per_s": 4.9, "lifetime_ps": 180, "percent_of_heat": 0.4}, {"branch": 2, "at": "q = (1/7, 1/21, 4/23)", "equivalent_wavevectors": 24, "frequency_cm-1": 132, "speed_km_per_s": 4.0, "lifetime_ps": 260, "percent_of_heat": 0.4}, {"branch": 3, "at": "q = (2/21, 1/21, 1/23)", "equivalent_wavevectors": 24, "frequency_cm-1": 112, "speed_km_per_s": 6.0, "lifetime_ps": 80, "percent_of_heat": 0.4}, {"branch": 2, "at": "q = (1/7, 1/21, 5/23)", "equivalent_wavevectors": 24, "frequency_cm-1": 143, "speed_km_per_s": 3.7, "lifetime_ps": 280, "percent_of_heat": 0.3}, {"branch": 3, "at": "q = (1/21, 0, 4/23)", "equivalent_wavevectors": 12, "frequency_cm-1": 149, "speed_km_per_s": 6.5, "lifetime_ps": 260, "percent_of_heat": 0.3}], "heat_capacity_weighted_anharmonic_linewidth_percent_of_frequency": 0.05, "cubic_forces_at_classical_thermal_displacements_percent_of_harmonic": 9, "four_phonon_percent_of_heat_carrying_phonons_scattering": 20, "tunnelling_percent_of_conductivity": 0}, "structure": {"cell": {"a": 2.936, "c": 2.885}, "sites": [["Ta", "1a", 0, 0, 0], ["N", "1d", "1/3", "2/3", 0.5]], "relaxed_in": "r²SCAN", "starting_structure": "a measured one from the Crystallography Open Database"}, "measured": ["The measured thermal conductivity of the lattice is 1105 W/(m K), along a, the total, of which electrons carry little, at room temperature, by time-domain thermoreflectance, on a single crystal (Li et al., Science, 2026).", "The measured thermal conductivity of the lattice is 928 W/(m K), along c, the total, of which electrons carry little, at room temperature, by time-domain thermoreflectance, on a single crystal (Li et al., Science, 2026).", "Defects scatter too, so a real sample's value tends to lie below a perfect crystal's."], "ground_state": {"method": "r²SCAN", "program": "dft", "energy_above_hull_meV_per_atom": 22, "magnetic_order": "none"}, "notes_on_the_results": {"notes": ["The conductivity would be 118% higher without four-phonon scattering, and 46% lower in the relaxation-time approximation. The rise without four-phonon scattering is more than those collisions' share suggests, partly since it rests on modes with little other scattering, which are sampled coarsely.", "A separate calculation of its harmonic spectrum, by frozen waves, found no imaginary mode at its own wavevectors.", "The remaining notes are on the crystal's structure and ground state.", "The crystal lies 22 meV per atom above another structure of this formula, a measured one (COD 2106407) in space group P-62m."]}, "run_times": {"this_property": ["Drawing of randomly displaced supercells: 1 s on 4 vCPUs (Intel Xeon).", "r²SCAN single point, 86 runs: from 5 s (20 atoms, 90 k-points) to 41 s (30 atoms, 180 k-points) on 16 vCPUs, summing to 19 min.", "r²SCAN single point, 4 runs: from 18 s (16 atoms, 90 k-points) to 22 s (18 atoms, 81 k-points) on 4 vCPUs (AMD EPYC), summing to 80 s.", "phono3py and FourPhonon, phonon Boltzmann transport with three-phonon scattering and randomly sampled four-phonon processes, after a fit of force constants to given forces (2 atoms, 10,143 three-phonon q-points): 7.0 min on 16 vCPUs (AMD EPYC).", "Together these used 6.9 vCPU-hours."]}}